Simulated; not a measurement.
{"material": "ScRu on AlN(10-10)", "family": "contacts to nitride semiconductors", "design": {"semiconductor": "AlN", "face": "(10-10)", "contact": "ScRu"}, "name": "ScRu on AlN(10-10)", "semiconductor": "AlN", "semiconductor_face": "(10-10)", "contact": "ScRu", "contact_structure": "relaxed from COD 1523180", "contact_space_group": "Pm-3m", "spin": "none, so any magnetic order is left out", "terminating_element": null, "segregated_element": null, "method": "Periodic cells of alternating semiconductor and contact, each with two interfaces and its own orientation of the contact, which takes the strain. The learned potential PET-MAD chose each cell's endings and arrangement. Our DFT code then relaxed all but the semiconductor's middle in r²SCAN (PAW, 480 eV). A barrier joins r²SCAN's Fermi level to the bulk's HSE06 band edges through the electrostatic potential in that middle, with spin–orbit coupling in the valence edge. It and the interface energy are means of the cell's two interfaces. The interface energy is against the bulk semiconductor and the strained contact, whose strain energy is the learned potential's, at the chemical potentials given, which are in the middle of any range that is left free, and against the pure element for any added atoms. That with no reservoir has each cell at the potentials that favour it least, of those that the two crystals allow. A relaxation has settled once its forces are under 0.12 eV/Å and the next step promises under 0.03 eV, or once they are under 0.35 eV/Å and two steps have gained under 0.03 eV.", "check_against_measurements": {"summary": "This method failed its comparison with measurements on such contacts. Against published electron barriers of 13 contacts on GaN and AlN, it was 1.16 eV off (root mean square), though studies of n-type and p-type layers differ by more than that among themselves. Within one study, the difference between two contacts was 1.00 eV off, which is worse than the 0.42 eV of predicting none. AlGaN₂, BN, most compounds and interface energies are unchecked. That comparison came before the search was made to favour stoichiometric faces, and a rerun of most of its cases was still worse than predicting none. The calculated gaps of GaN and AlN are 3.15 and 5.61 eV, against a measured 3.43 (Liu et al., MRS Proceedings) and 6.02 (Physical Review B 82, 075208, 2010). So these values are this method's, and aren't known to be a real contact's.", "properties": {}}, "notes": ["every interface is clean and at 0 K; the search lets the outer 3 to 4 Å of each crystal mix, which for a reactive metal can take up most or all of the contact, as that may be only 11 Å thick", "the search is short and can miss the lowest arrangement, and the barriers have no image lowering or band bending", "the k-mesh is shifted to leave out the zone's centre, so states at a band's very edge aren't sampled; a negative barrier means that the Fermi level lies in the band, and its size is rough", "VASP supplied the band edges' small steps from the k-mesh to the true extrema, and the spin–orbit shift", "in choosing the cells, any more or less N than a stoichiometric face has was priced at whichever end of the semiconductor's range of chemical potentials favours it least"], "caution": "Some of these results are doubtful; see the notes after them.", "electron_barrier_eV": 2.23, "hole_barrier_eV": 3.38, "hse06_band_gap_eV": 5.61, "interface_energy_J_per_m2": 1.03, "interface_energy_with_no_reservoir_J_per_m2": 1.7, "values_are": "means over the cells", "cells_without_a_result": 0, "barrier_standard_error_eV": 0.27, "barrier_standard_error_is": "from the 0.27 eV by which such a contact's cells usually scatter", "chemical_potentials_against_the_elements_eV": {"Al": -1.63, "N": -1.63, "Sc": -0.58, "Ru": -0.58}, "cells": [{"contact_face": "(100)", "contact_strains_percent": [3.8, -2.7], "area_angstrom2": 61.8, "formula": "Al71N72Ru24Sc30", "electron_barrier_eV": 2.23, "hole_barrier_eV": 3.38, "interface_energy_J_per_m2": 1.03, "rough_electron_barriers_at_the_semiconductors_upper_and_lower_faces_from_the_field_in_its_middle_eV": [1.99, 2.47], "k_mesh": [4, 4, 1], "largest_force_eV_per_angstrom": 0.053, "relaxation_settled": true, "thickest_mixed_layer_angstrom": 2.4, "contact_atoms": 54, "contact_atoms_over_3.6_angstrom_from_the_semiconductors": 31, "structure_from_the_learned_potential": {"lattice_angstrom": [[6.212, 0.0, 0.0], [0.0, 9.947, 0.0], [1.517, -0.306, 38.942]], "species": ["Sc", "Sc", "Sc", "Sc", "Sc", "Sc", "Ru", "Ru", "Ru", "Ru", "Ru", "Ru", "Al", "Sc", "Sc", "Sc", "Sc", "Sc", "Sc", "N", "N", "N", "N", "Al", "Al", "N", "N", "N", "N", "Al", "Al", "Al", "Al", "Al", "Al", "Al", "Al", "N", "N", "N", "N", "N", "N", "N", "N", "Al", "Al", "Al", "Al", "Al", "N", "Al", "N", "Al", "N", "Al", "N", "Al", "N", "Al", "N", "Al", "N", "Al", "N", "Al", "N", "Al", "N", "Al", "N", "Al", "N", "Al", "N", "Al", "N", "Al", "N", "Al", "N", "Al", "N", "Al", "N", "Al", "N", "Al", "N", "Al", "N", "Al", "N", "Al", "N", "Al", "N", "Al", "N", "Al", "N", "Al", "N", "Al", "N", "Al", "N", "Al", "N", "Al", "N", "Al", "N", "Al", "N", "Al", "N", "Al", "N", "Al", "N", "Al", "N", "Al", "N", "Al", "N", "Al", "N", "Al", "Al", "Al", "Al", "N", "N", "N", "N", "N", "N", "Al", "Al", "Al", "Al", "N", "N", "Al", "Al", "N", "N", "Al", "Al", "N", "N", "N", "N", "Al", "Al", "Al", "Al", "N", "N", "Sc", "Sc", "Sc", "Sc", "Sc", "Sc", "Ru", "Ru", "Ru", "Ru", "Ru", "Ru", "Sc", "Sc", "Sc", "Sc", "Sc", "Sc", "Ru", "Ru", "Ru", "Ru", "Ru", "Ru", "Sc", "Sc", "Sc", "Sc", "Sc", "Sc", "Ru", "Ru", "Ru", "Ru", "Ru", "Ru"], "cartesian_positions_angstrom": [[1.565, 0.207, -16.52], [4.672, 3.6, -16.211], [4.67, 0.206, -16.288], [4.669, 6.776, -16.202], [1.565, 3.557, -16.187], [1.564, 6.819, -16.181], [6.174, 1.812, -14.736], [3.16, 1.812, -14.738], [3.147, 8.543, -14.722], [6.183, 8.542, -14.72], [3.108, 5.204, -14.32], [6.22, 5.204, -14.32], [1.561, 0.233, -13.842], [1.559, 3.18, -13.09], [4.664, 3.241, -13.079], [1.56, 7.18, -13.04], [4.666, 7.1, -13.025], [6.203, 9.998, -11.509], [3.11, 9.996, -11.503], [3.108, 7.878, -11.326], [6.204, 7.879, -11.327], [-0.0, 3.071, -11.29], [3.103, 3.072, -11.29], [0.008, 5.004, -11.295], [3.096, 5.004, -11.295], [4.657, 5.548, -10.373], [1.551, 5.554, -10.361], [4.658, 0.63, -10.308], [1.549, 0.611, -10.309], [1.551, 2.497, -10.29], [4.657, 2.51, -10.287], [1.55, 7.46, -10.274], [4.657, 7.454, -10.271], [4.658, 9.967, -8.521], [4.658, 4.978, -8.528], [1.552, 4.977, -8.525], [1.552, 9.962, -8.517], [1.552, 3.085, -8.524], [4.658, 3.088, -8.52], [4.658, 8.061, -8.522], [1.552, 8.059, -8.52], [-0.002, 5.574, -7.645], [3.105, 5.574, -7.645], [-0.001, 0.596, -7.624], [3.105, 0.596, -7.624], [3.105, 2.492, -7.61], [6.211, 2.492, -7.61], [3.105, 7.471, -7.608], [6.211, 7.471, -7.608], [3.106, 0.014, -5.819], [3.106, 8.061, -5.836], [3.106, 4.988, -5.825], [3.106, 3.091, -5.838], [6.212, 0.014, -5.819], [6.212, 8.061, -5.836], [6.212, 4.988, -5.825], [6.212, 3.091, -5.838], [1.553, 7.475, -4.931], [1.553, 5.576, -4.931], [1.553, 2.501, -4.931], [1.553, 0.602, -4.931], [4.659, 7.475, -4.931], [4.659, 5.576, -4.931], [4.659, 2.501, -4.931], [4.659, 0.602, -4.931], [4.659, 0.014, -3.138], [4.659, 8.062, -3.138], [4.659, 4.988, -3.138], [4.659, 3.089, -3.138], [1.553, 0.014, -3.138], [1.553, 8.062, -3.138], [1.553, 4.988, -3.138], [1.553, 3.089, -3.138], [3.106, 7.475, -2.242], [3.106, 5.576, -2.242], [3.106, 2.501, -2.242], [3.106, 0.602, -2.242], [6.212, 7.475, -2.242], [6.212, 5.576, -2.242], [6.212, 2.501, -2.242], [6.212, 0.602, -2.242], [6.212, 0.014, -0.448], [6.212, 8.062, -0.448], [6.212, 4.988, -0.448], [6.212, 3.089, -0.448], [3.106, 0.014, -0.448], [3.106, 8.062, -0.448], [3.106, 4.988, -0.448], [3.106, 3.089, -0.448], [4.659, 7.475, 0.448], [4.659, 5.576, 0.448], [4.659, 2.501, 0.448], [4.659, 0.602, 0.448], [1.553, 7.475, 0.448], [1.553, 5.576, 0.448], [1.553, 2.501, 0.448], [1.553, 0.602, 0.448], [1.553, 0.014, 2.242], [1.553, 8.062, 2.242], [1.553, 4.988, 2.242], [1.553, 3.089, 2.242], [4.659, 0.014, 2.242], [4.659, 8.062, 2.242], [4.659, 4.988, 2.242], [4.659, 3.089, 2.242], [6.212, 7.475, 3.138], [6.212, 5.576, 3.138], [6.212, 2.501, 3.138], [6.212, 0.602, 3.138], [3.106, 7.475, 3.138], [3.106, 5.576, 3.138], [3.106, 2.501, 3.138], [3.106, 0.602, 3.138], [3.106, 0.014, 4.931], [3.106, 8.062, 4.931], [3.106, 4.988, 4.931], [3.106, 3.089, 4.931], [6.212, 0.014, 4.931], [6.212, 8.062, 4.931], [6.212, 4.988, 4.931], [6.212, 3.089, 4.931], [1.553, 7.465, 5.811], [1.553, 5.567, 5.86], [1.553, 2.508, 5.823], [1.552, 0.611, 5.817], [4.659, 7.465, 5.811], [4.658, 5.567, 5.86], [4.659, 2.508, 5.823], [4.658, 0.611, 5.817], [1.554, 9.96, 7.567], [4.66, 9.96, 7.567], [1.554, 4.98, 7.648], [4.66, 4.98, 7.648], [1.554, 8.052, 7.624], [4.66, 8.052, 7.624], [4.66, 3.092, 7.658], [1.554, 3.092, 7.658], [0.0, 0.629, 8.454], [3.106, 0.629, 8.454], [3.107, 7.43, 8.487], [6.213, 7.43, 8.487], [3.108, 2.523, 8.53], [0.002, 2.523, 8.53], [3.106, 5.54, 8.585], [6.212, 5.54, 8.585], [0.001, 9.91, 10.154], [3.107, 9.91, 10.154], [3.108, 8.055, 10.28], [0.002, 8.055, 10.28], [3.108, 5.04, 10.414], [0.002, 5.04, 10.414], [3.108, 3.074, 10.446], [0.002, 3.075, 10.446], [4.659, 0.415, 11.132], [1.553, 0.415, 11.132], [1.555, 7.628, 11.206], [4.66, 7.628, 11.206], [1.555, 2.278, 11.23], [4.66, 2.278, 11.23], [1.554, 5.708, 11.338], [4.66, 5.708, 11.338], [6.21, 9.934, 13.003], [3.104, 9.934, 13.001], [3.106, 6.288, 13.199], [6.212, 6.289, 13.199], [6.213, 3.322, 13.465], [3.107, 3.32, 13.466], [4.654, 8.154, 14.361], [1.548, 8.154, 14.361], [1.549, 1.62, 14.633], [4.655, 1.62, 14.633], [1.548, 4.873, 14.911], [4.654, 4.873, 14.911], [6.207, 9.831, 16.209], [3.101, 9.83, 16.199], [3.099, 6.603, 16.355], [6.205, 6.602, 16.354], [6.204, 3.188, 16.493], [3.098, 3.184, 16.494], [1.537, 1.514, 17.881], [1.537, 8.212, 17.838], [1.542, 4.9, 17.976], [4.651, 1.513, 17.881], [4.651, 8.212, 17.838], [4.644, 4.9, 17.976], [6.196, 9.845, 19.463], [6.195, 6.529, 19.529], [6.196, 3.231, 19.568], [3.09, 9.845, 19.4], [3.09, 6.54, 19.533], [3.09, 3.22, 19.572], [1.515, 1.592, 21.078], [1.514, 8.159, 21.071], [1.54, 4.882, 21.173], [4.655, 1.592, 21.078], [4.654, 8.158, 21.072], [4.629, 4.882, 21.174]]}, "structure_relaxed_in_r2scan": {"lattice_angstrom": [[6.212, 0.0, 0.0], [0.0, 9.947, 0.0], [1.537, -0.349, 38.904]], "species": ["Sc", "Sc", "Sc", "Sc", "Sc", "Sc", "Ru", "Ru", "Ru", "Ru", "Ru", "Ru", "Al", "Sc", "Sc", "Sc", "Sc", "Sc", "Sc", "N", "N", "N", "N", "Al", "Al", "N", "N", "N", "N", "Al", "Al", "Al", "Al", "Al", "Al", "Al", "Al", "N", "N", "N", "N", "N", "N", "N", "N", "Al", "Al", "Al", "Al", "Al", "N", "Al", "N", "Al", "N", "Al", "N", "Al", "N", "Al", "N", "Al", "N", "Al", "N", "Al", "N", "Al", "N", "Al", "N", "Al", "N", "Al", "N", "Al", "N", "Al", "N", "Al", "N", "Al", "N", "Al", "N", "Al", "N", "Al", "N", "Al", "N", "Al", "N", "Al", "N", "Al", "N", "Al", "N", "Al", "N", "Al", "N", "Al", "N", "Al", "N", "Al", "N", "Al", "N", "Al", "N", "Al", "N", "Al", "N", "Al", "N", "Al", "N", "Al", "N", "Al", "N", "Al", "N", "Al", "N", "Al", "Al", "Al", "Al", "N", "N", "N", "N", "N", "N", "Al", "Al", "Al", "Al", "N", "N", "Al", "Al", "N", "N", "Al", "Al", "N", "N", "N", "N", "Al", "Al", "Al", "Al", "N", "N", "Sc", "Sc", "Sc", "Sc", "Sc", "Sc", "Ru", "Ru", "Ru", "Ru", "Ru", "Ru", "Sc", "Sc", "Sc", "Sc", "Sc", "Sc", "Ru", "Ru", "Ru", "Ru", "Ru", "Ru", "Sc", "Sc", "Sc", "Sc", "Sc", "Sc", "Ru", "Ru", "Ru", "Ru", "Ru", "Ru"], "cartesian_positions_angstrom": [[1.561, 0.222, -16.502], [4.666, 3.644, -16.201], [4.667, 0.216, -16.376], [4.665, 6.79, -16.184], [1.56, 3.582, -16.168], [1.561, 6.85, -16.164], [6.063, 1.788, -14.689], [3.27, 1.784, -14.687], [3.259, 8.624, -14.66], [6.088, 8.615, -14.672], [3.092, 5.233, -14.317], [6.237, 5.232, -14.318], [1.558, 0.265, -13.868], [1.557, 3.177, -13.117], [4.663, 3.36, -13.057], [1.559, 7.229, -13.072], [4.664, 7.041, -12.986], [6.206, 10.001, -11.522], [3.111, 10.001, -11.518], [3.11, 7.911, -11.275], [6.208, 7.911, -11.276], [0.002, 3.097, -11.257], [3.105, 3.097, -11.256], [0.028, 5.038, -11.311], [3.081, 5.038, -11.31], [4.66, 5.57, -10.366], [1.554, 5.57, -10.327], [4.66, 0.638, -10.31], [1.553, 0.62, -10.309], [1.553, 2.509, -10.298], [4.659, 2.518, -10.299], [1.553, 7.468, -10.272], [4.659, 7.472, -10.263], [4.659, 9.976, -8.538], [4.659, 4.986, -8.551], [1.553, 4.982, -8.534], [1.553, 9.971, -8.535], [1.553, 3.091, -8.512], [4.659, 3.096, -8.513], [4.659, 8.074, -8.501], [1.553, 8.071, -8.504], [-0.002, 5.58, -7.637], [3.109, 5.58, -7.637], [-0.001, 0.604, -7.62], [3.106, 0.604, -7.62], [3.107, 2.498, -7.621], [6.211, 2.498, -7.62], [3.105, 7.478, -7.614], [6.213, 7.478, -7.614], [3.106, 0.016, -5.832], [3.106, 8.062, -5.824], [3.107, 4.989, -5.837], [3.106, 3.091, -5.828], [6.212, 0.016, -5.832], [6.212, 8.062, -5.824], [6.211, 4.989, -5.837], [6.212, 3.091, -5.828], [1.553, 7.475, -4.931], [1.553, 5.576, -4.931], [1.553, 2.501, -4.931], [1.553, 0.602, -4.931], [4.659, 7.475, -4.931], [4.659, 5.576, -4.931], [4.659, 2.501, -4.931], [4.659, 0.602, -4.931], [4.659, 0.014, -3.138], [4.659, 8.062, -3.138], [4.659, 4.988, -3.138], [4.659, 3.089, -3.138], [1.553, 0.014, -3.138], [1.553, 8.062, -3.138], [1.553, 4.988, -3.138], [1.553, 3.089, -3.138], [3.106, 7.475, -2.242], [3.106, 5.576, -2.242], [3.106, 2.501, -2.242], [3.106, 0.602, -2.242], [6.212, 7.475, -2.242], [6.212, 5.576, -2.242], [6.212, 2.501, -2.242], [6.212, 0.602, -2.242], [6.212, 0.014, -0.448], [6.212, 8.062, -0.448], [6.212, 4.988, -0.448], [6.212, 3.089, -0.448], [3.106, 0.014, -0.448], [3.106, 8.062, -0.448], [3.106, 4.988, -0.448], [3.106, 3.089, -0.448], [4.659, 7.475, 0.448], [4.659, 5.576, 0.448], [4.659, 2.501, 0.448], [4.659, 0.602, 0.448], [1.553, 7.475, 0.448], [1.553, 5.576, 0.448], [1.553, 2.501, 0.448], [1.553, 0.602, 0.448], [1.553, 0.014, 2.242], [1.553, 8.062, 2.242], [1.553, 4.988, 2.242], [1.553, 3.089, 2.242], [4.659, 0.014, 2.242], [4.659, 8.062, 2.242], [4.659, 4.988, 2.242], [4.659, 3.089, 2.242], [6.212, 7.475, 3.138], [6.212, 5.576, 3.138], [6.212, 2.501, 3.138], [6.212, 0.602, 3.138], [3.106, 7.475, 3.138], [3.106, 5.576, 3.138], [3.106, 2.501, 3.138], [3.106, 0.602, 3.138], [3.106, 0.014, 4.931], [3.106, 8.062, 4.931], [3.106, 4.988, 4.931], [3.106, 3.089, 4.931], [6.212, 0.014, 4.931], [6.212, 8.062, 4.931], [6.212, 4.988, 4.931], [6.212, 3.089, 4.931], [1.553, 7.468, 5.824], [1.553, 5.57, 5.847], [1.553, 2.508, 5.838], [1.553, 0.609, 5.809], [4.659, 7.468, 5.824], [4.659, 5.57, 5.847], [4.659, 2.508, 5.838], [4.659, 0.609, 5.809], [1.553, 9.965, 7.581], [4.659, 9.965, 7.581], [1.553, 4.987, 7.656], [4.659, 4.987, 7.656], [1.553, 8.057, 7.617], [4.659, 8.057, 7.617], [4.658, 3.098, 7.648], [1.553, 3.098, 7.648], [-0.0, 0.635, 8.443], [3.106, 0.635, 8.442], [3.106, 7.441, 8.507], [6.212, 7.44, 8.508], [3.106, 2.53, 8.552], [-0.0, 2.53, 8.552], [3.106, 5.551, 8.572], [6.212, 5.551, 8.573], [0.0, 9.938, 10.17], [3.106, 9.938, 10.17], [3.105, 8.079, 10.266], [-0.001, 8.079, 10.267], [3.106, 5.036, 10.426], [0.0, 5.036, 10.427], [3.105, 3.081, 10.417], [-0.0, 3.081, 10.416], [4.659, 0.455, 11.11], [1.553, 0.454, 11.11], [1.552, 7.644, 11.217], [4.658, 7.644, 11.217], [1.552, 2.314, 11.26], [4.659, 2.314, 11.26], [1.553, 5.714, 11.318], [4.659, 5.714, 11.318], [6.207, 9.907, 13.03], [3.102, 9.905, 13.03], [3.103, 6.32, 13.206], [6.209, 6.321, 13.206], [6.209, 3.346, 13.535], [3.103, 3.356, 13.527], [4.656, 8.163, 14.413], [1.549, 8.163, 14.413], [1.55, 1.614, 14.648], [4.654, 1.614, 14.648], [1.546, 4.917, 14.897], [4.658, 4.917, 14.897], [6.206, 9.834, 16.183], [3.1, 9.833, 16.179], [3.101, 6.615, 16.323], [6.207, 6.622, 16.321], [6.206, 3.172, 16.485], [3.1, 3.179, 16.483], [1.549, 1.502, 17.896], [1.548, 8.202, 17.849], [1.549, 4.882, 17.993], [4.65, 1.502, 17.895], [4.651, 8.202, 17.848], [4.649, 4.882, 17.994], [6.204, 9.819, 19.429], [6.204, 6.504, 19.513], [6.204, 3.203, 19.563], [3.098, 9.817, 19.387], [3.098, 6.51, 19.52], [3.098, 3.198, 19.57], [1.544, 1.578, 21.058], [1.541, 8.12, 21.045], [1.553, 4.864, 21.162], [4.652, 1.577, 21.06], [4.655, 8.121, 21.047], [4.641, 4.864, 21.161]]}}], "notes_on_the_results": {"notes": ["in its cell the two crystals have mixed, so the interface isn't abrupt: the barrier there is that of the mixed layer found, and not of the contact's own crystal and face, and the interface energy includes the heat of that reaction, as far as this thin cell and short search let it go", "the search could add or remove atoms at the chemical potentials given, as if from a reservoir, and the interface energy includes what that gained; had the two crystals been their only source, with pure elements left over, the same cells would give 1.70 J/m², or less if those elements reacted in turn"]}, "run_times": ["structure search with the learned potential PET-MAD (197 atoms): 886 s on 16 vCPUs (AMD EPYC).", "r²SCAN relaxation in our DFT code (197 atoms): 351 s on 16 vCPUs (Intel Xeon).", "r²SCAN single point in our DFT code (197 atoms): 1,667 s on 16 vCPUs (Intel Xeon)."]}